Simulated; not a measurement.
{"formula": "CeN", "space_group": "Fm-3m", "property": "relaxed structure and ground state", "method": {"name": "r²SCAN", "program": "VASP 6.6.1", "in_general": "The crystal is relaxed with density functional theory in VASP, a plane-wave PAW code, using r²SCAN, a meta-GGA functional, with spin. DFT starts from a learned potential's guess (PET-MAD or PET-OMat) where that lies near the starting structure, and from the starting structure too where the guess goes far. A few collinear magnetic orders are tried wherever a moment survives, and the relaxation keeps the starting symmetry unless such an order lowers it. All this is at 0 K, for perfectly ordered crystals, without zero-point energy, spin–orbit coupling, a Hubbard U or long-range dispersion forces. VASP gives the energies, forces and stresses, and our own optimiser moves the atoms and the cell, with the stress corrected for the finite cutoff."}, "notes": ["r²SCAN leaves the 4f electron of trivalent Ce at the Fermi level, which can make an insulator a metal. A partly filled 4f shell has several states in r²SCAN, and a calculation can end in one that is up to 0.1 eV per atom above the lowest."], "structure": {"cell": {"a": 5.088}, "sites": [["Ce", "4a", 0, 0, 0], ["N", "4b", 0.5, 0.5, 0.5]], "relaxed_in": "r²SCAN", "starting_structure": "a measured one from the Crystallography Open Database", "before_relaxation": {"space_group": "Fm-3m", "cell": {"a": 5.011}, "sites": [["Ce", "4a", 0, 0, 0], ["N", "4b", 0.5, 0.5, 0.5]]}}, "values": {"volume_Å3_per_atom": 16.46, "density_g_per_cm3": 7.77, "formation_energy_eV_per_atom": -1.708, "cohesive_energy_eV_per_atom": 6.09, "band_gap_eV": 0.0, "magnetic_order": "ferromagnetic", "net_spin_moment_μB_per_formula_unit": 0.72, "largest_atomic_spin_moment_μB": 0.62}, "measured": ["Measured at an unlisted temperature: a = 5.011 Å (Wyckoff, Crystal Structures, volume 1, 1963; COD 9008612). The relaxed volume is 4.7% larger."], "notes_on_the_results": {"notes": ["Relaxed CeN: space group Fm-3m, 2 atoms in the primitive cell, 16.46 Å³ per atom, 7.77 g/cm³", "Neighbours: Ce has 6 N at 2.54 Å and 12 Ce at 3.60 Å [CeN₆ octahedron]. N has 6 Ce at 2.54 Å.", "Formation energy: −1.708 eV per atom, from fcc Ce (space group Fm-3m) and N₂ molecules.", "Cohesive energy: 6.09 eV per atom, from free atoms. The elements' own are Ce 4.00, N 4.78. These all leave out spin–orbit coupling, which usually lowers a free atom's energy more than a bound one's, and so would probably lower the crystal's cohesive energy.", "Magnetism: ferromagnetic, with a net moment of 0.72 μB per formula unit (μ₀M = 0.256 T). The pairs that N bridges at over 140° are Ce–N–Ce at 5.09 Å (180°). The moments within atomic spheres, whose radii are about 0.4 of each atom's shortest bond and so grow with it, are Ce 0.62, N −0.05 μB.", "This is the lowest state found from six collinear starts. On the structure relaxed from parallel spins, rougher runs with fewer k-points give the states these energies in meV per Ce, by the share of Ce–Ce pairs that are opposed: parallel, 0; 2/3 at 3.60 Å and none at 5.09 Å, +13.1; 2/3 at 3.60 Å and 1/3 at 5.09 Å, +14.5; no moments, +65. With each relaxed and with the full k-points, the best other state lies 14.1 meV per Ce higher.", "Band gap (r²SCAN): none, so it is a metal. The density of states at the Fermi level, averaged over about 0.1 eV, is 0.87 per eV per atom. Its spin polarisation is 68%, in favour of the majority spin."]}, "run_times": {"this_calculation": ["VASP, r²SCAN single point, 8 runs (light settings): from 21 s (2 atoms, 11×11×11 k-mesh) to 9.3 min (8 atoms, 432 k-points, spin-polarised) on 4 vCPUs, summing to 30 min.", "The learned potential PET-OMat, finite-difference Hessian to precondition DFT's relaxation, 4 runs: from 7 s (2 atoms) to 9 s (4 atoms) on 4 vCPUs (Intel Xeon), summing to 30 s.", "VASP, r²SCAN relaxation, 3 runs (2 atoms, spin-polarised): from 2.1 min (12×12×12 k-mesh, 3 steps) to 3.2 min (15×15×15 k-mesh, 2 steps) on 4 vCPUs, summing to 7.5 min.", "VASP, r²SCAN relaxation (4 atoms, 1,728 k-points, spin-polarised, 2 steps): 4.3 min on 16 vCPUs (AMD EPYC).", "VASP, r²SCAN single point with band energies (2 atoms, 3,456 k-points, bands at 132 k-points, spin-polarised): 2.8 min on 4 vCPUs (AMD EPYC).", "Together these used 3.9 vCPU-hours."]}}